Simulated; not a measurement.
{"formula": "Ti2NiB2", "space_group": "Cmmm", "property": "optical response and colour of a metal", "method": {"name": "r²SCAN", "program": "dft", "known_error": "In our tests on 21 metals, its reflectance near 633 nm missed the measured one by 4 percentage points in the median, but by 19 to 28 in copper, TiN and AuAl₂, and in an earlier test by 38 in VN."}, "notes": ["The spectrum is that of independent particles, without local fields or spin–orbit coupling. The free electrons' damping isn't calculated, but taken as 0.1 eV. The transitions between bands are smeared by 0.1 eV, and their lifetimes, which would smooth peaks and dips, are left out.", "A reflectance is a flat surface's at normal incidence, and the colour is that of its mirror reflection in daylight. They and ε are means over polarisations. The film is free-standing and has that mean ε, and the sunlight is AM1.5G. The sphere is far smaller than the wavelength, and a value for a range is a mean over photon energy. The dip is the lowest clear local minimum from 390 to 750 nm, and its place is only rough.", "These are the figures of the magnetic order that is given, and can change much with that order. The plasma energy and colour can be far off if the moments are false.", "The lowest plasmon is taken as the first energy at which ε₁ rises through zero with an ε₂ under 2, or under 5 if that zero is sharp. The strongest peak of energy loss can lie far higher. Over 8 eV ε₁ often grazes zero, so the plasmon can be many eV wide, and another zero could have counted. Its energy hasn't been tested against measurement."], "caution": "The crystal's structure or ground state is in some doubt; see the notes after the results.", "values": {"unscreened_plasma_energy_of_free_electrons_eV": 4.13, "least_unscreened_plasma_energy_over_polarisations_eV": 2.63, "polarisation_of_plasmon_and_onset": "along a", "lowest_plasmon_eV": 20.63, "interband_onset_eV": null, "reflectance_percent": {"450 nm": 50, "550 nm": 50, "633 nm": 47, "650 nm": 46}, "permittivity_at_633_nm": {"ε1": 8.1, "ε2": 19}, "dip_in_reflectance": {"wavelength_nm": 690, "reflectance_percent": 45}, "interband_ε2": {"0.5 eV": 47, "0.75 eV": 29, "1 eV": 19, "1.25 eV": 21, "1.5 eV": 18, "2 eV": 19, "3 eV": 17, "5 eV": 10}, "colour_CIELAB": {"L*": 76, "a*": -1, "b*": -1, "C*": 1}, "sunlight_absorbed_by_an_opaque_piece_percent": 46, "daylight_through_a_10_nm_film_percent": 22, "width_of_hyperbolic_range_eV": 0.0, "absorption_of_a_small_sphere_in_water_um2_per_um3": {"400 to 700 nm": 12, "700 to 1350 nm": 6.9}, "mean_interband_ε2_from_800_to_2500_nm": 24}, "structure": {"cell": {"a": 2.998, "b": 10.703, "c": 3.261}, "sites": [["Ti", "4i", 0, 0.1368, 0], ["Ni", "2c", 0.5, 0, 0.5], ["B", "4j", 0, 0.2941, 0.5]], "relaxed_in": "r²SCAN", "starting_structure": "a calculated one, made by putting other elements into a structure from the Materials Project or the Crystallography Open Database and relaxing it with the learned potential PET-OMat"}, "ground_state": {"method": "r²SCAN", "program": "dft", "energy_above_hull_meV_per_atom": 24, "magnetic_order": "antiferromagnetic", "kind_of_order_is_decided_in_this_method": false}, "notes_on_the_results": {"notes": ["The free electrons' plasma energy is 4.13 eV (4.9 along a, 2.6 along b and 4.5 along c). The plasmon is given for light polarised along a, where the crystal conducts best. That polarisation's ε₁ first rises through zero at 1.38 eV, but with an ε₂ of 19 that is too damped to count as a plasmon. The lowest zero that is sharp, or has little loss, is the plasmon at 20.63 eV. By axis, the lowest plasmons are: none under 8 eV (a zero at 1.38 eV is too damped) along a, 7.91 eV (a zero at 0.56 eV is too damped) along b and none under 8 eV (a zero at 1.64 eV is too damped) along c.", "For light polarised along a, the ε₂ of the transitions between bands is already over 1 at 0.3 eV, the lowest energy that is looked at, so no onset is given. A clear window, in which it stays under 1 just above the plasmon, is looked for only where the plasmon lies under 5 eV.", "At 633 nm, by axis, ε is 7.5 + 19i along a, 9.2 + 28i along b and 7.7 + 11i along c. Depending on the polarisation, it reflects 48% along a, 55% along b and 38% along c, a contrast of 17 points.", "Between 0.5 and 5 eV, a small sphere of it in water absorbs with its most prominent peak at 1.61 eV, where its cross-section for each volume is 10 μm² per μm³ and ε is −0.84 + 9.4i for the polarisation that absorbs most. By 5 eV that cross-section has risen further, to 52. The sphere's plasmon needs ε₁ near −3.5 and a small ε₂.", "From 2.52 eV to 4.44 eV, ε₁ is negative for one polarisation and positive for another, and that is the widest of several such stretches. But to count as hyperbolic it has to be larger in size than ε₂ in both, and no such range is 0.05 eV wide. Within that stretch it comes nearest at 3.79 eV, where ε is −2.9 + 13i along a, 0.05 + 12i along b and 3.7 + 17i along c.", "The remaining notes are on the crystal's structure and ground state.", "The magnetic order is undecided, since the lowest states are too close to rank with confidence. Only some starts reach its moments, and DFT often gives such a metal moments that the real one lacks, so this one's may not be real."]}, "run_times": {"this_property": ["r²SCAN single point with independent-particle optics (10 atoms, 864 k-points, 432-point k-mesh for the optics, 116 bands, k·p interpolation between the k-points, spin-polarised): 79 s on 16 vCPUs (AMD EPYC)."]}}